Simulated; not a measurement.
{"formula": "Ca5Ag4Zn", "space_group": "P4/mmm", "property": "orbital make-up of the electronic states", "method": {"name": "r²SCAN, with Löwdin's projections of the states", "program": "our DFT code", "known_error": "In our tests on 61 crystals, our DFT code and VASP agreed within 0.05 eV on a centre and 1 point on a share nine times in ten, but another choice of orbitals often changes a share by 10 to 60% of itself, and typically moves a centre by 0.1 eV, or by 0.3 for an early metal's d and 0.7 for a metal's p."}, "notes": ["Our DFT code projects the states on free atoms' orbitals, made orthogonal by Löwdin's method, and our own script averages over energy, so counts and shares are approximate.", "A shell's centre is the mean energy of the middle 80% of its filled states, over all its element's atoms, and its marks are the means around their 10% and 90% points. Its count includes its share of the bonds, so a formally empty shell has one too.", "In our tests against measurement (in arXiv:1505.05245 and arXiv:2007.11150), r²SCAN put the d states of Zn and Cd 1.6 to 3.2 eV too high.", "Energies are from the Fermi level, and states are counted down to −12 eV, or −17 for Zn 3d. A shell may have gaps between its marks, so its centre is a mean and needn't be a level. Weight in a distant band can pull a mark far out, and the centre too.", "Densities of states are of both spins, and are converged to about 5%, except beside narrow peaks and in dips. Those at the Fermi level are averaged over about 0.1 eV, so beside a steep edge they take in its tail.", "The empty d shell of Ca is projected on for the shares, and not for the counts.", "The d shell of Ca is wide enough to take in part of the neighbours' states, so its weight at the Fermi level can be too high."], "caution": "Some of these results are doubtful; see the notes after them.", "structure": {"cell": {"a": 3.689, "c": 18.287}, "sites": [["Ca", "1a", 0, 0, 0], ["Ca", "2g", 0, 0, 0.2004], ["Ca", "2g", 0, 0, 0.4017], ["Ag", "2h", 0.5, 0.5, 0.1002], ["Ag", "2h", 0.5, 0.5, 0.3013], ["Zn", "1d", 0.5, 0.5, 0.5]], "relaxed_in": "r²SCAN", "starting_structure": "a calculated one from the Alexandria database"}, "values": {"filled_shells": {"Ag 4d": {"electrons_per_atom": 9.9, "centre_eV": -5.04, "lower_mark_eV": -5.3, "upper_mark_eV": -4.7}, "Zn 3d": {"electrons_per_atom": 10.0, "centre_eV": -7.19, "lower_mark_eV": -7.3, "upper_mark_eV": -7.1}}, "states_at_the_fermi_level_per_eV_per_atom": 0.81, "mean_states_per_eV_per_atom_in_ranges_from_the_fermi_level": {"−1.5 to 0 eV": 0.39, "−0.3 to 0 eV": 0.68, "0 to 0.3 eV": 0.74, "0 to 1.5 eV": 0.59}, "shares_at_the_fermi_level_percent": {"Ca 3d": 52, "Ag 4d": 2, "the rest": 46}, "states_at_the_fermi_level_per_eV_per_atom_of_its_element": {"Ca 3d": 0.84, "Ag 4d": 0.032, "Zn 3d": 0.007}}, "ground_state": {"method": "r²SCAN", "program": "our DFT code", "energy_above_hull_meV_per_atom": 35, "magnetic_order": "none"}, "notes_on_the_results": {"notes": ["Within 1.5 eV of the Fermi level the density of states, per eV and atom and averaged over about 0.1 eV, is highest (0.81) at the Fermi level. Within 1.5 eV of the Fermi level it is lowest (0.24) at −1.30 eV.", "The rest of the states lies in shells that aren't named, such as most elements' outer s, or in no orbital, as between the atoms. At the Fermi level it is so large that the named shells are a poor description. Most metals' empty p shells aren't projected on, so their neighbours' counts and shares take in part of that weight."]}, "run_times": {"this_property": ["Our DFT code, r²SCAN single point with density of states, 2 runs (10 atoms, 300 k-points, 1,296-point k-mesh for the density of states): 20 to 22 s each on 16 vCPUs (AMD EPYC).", "Of these, the runs added for the analysis of the shells (methods run: r²SCAN) used 5.3 vCPU-minutes.", "Of these, the runs added for the analysis of the Fermi level (methods run: r²SCAN) used 5.9 vCPU-minutes.", "A calculation may also rest on runs that weren't added for it."]}}